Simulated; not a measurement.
{"formula": "SrMgPd", "space_group": "P4/nmm", "property": "relaxed structure and formation energy", "method": {"name": "r²SCAN", "program": "dft", "known_error": "On alloys and other crystals with few anions or none in our tests, it missed measured formation enthalpies by 0.05 eV per atom and volumes by 1.5% on average. Its competing phases and elements may have used any of our builds. Put on one zero, their energies agreed within 0.13 meV per atom in nine of ten, but about one magnetic run in fifty ended in another state."}, "notes": ["A learned potential took the relaxation's first steps, and DFT finished it. No distortion of lower symmetry was looked for, except any that an order of spins or orbitals brings, so the crystal may be unstable against one.", "The hull is built from a list of measured and predicted phases of these elements, in the same method. Most of those were relaxed by a learned potential and then loosely by DFT, which in a few left the potential's cell as it was.", "In our tests the cohesive energies of 22 transition metals missed by 0.4 eV per atom on average, and a compound carries its elements' errors in proportion.", "The states at the Fermi level are averaged over about 0.1 eV.", "The formation energy is relative to fcc Sr (ferromagnetic in r²SCAN, unlike the real metal; the moments lower that metal by about 8 meV per Sr atom), hcp Mg and fcc Pd (ferromagnetic in r²SCAN, unlike the real metal; the moments lower that metal by about 10 meV per Pd atom)."], "structure": {"origin_choice": 2, "cell": {"a": 4.395, "c": 7.951}, "sites": [["Sr", "2c", 0.25, 0.25, 0.3437], ["Mg", "2a", 0.75, 0.25, 0], ["Pd", "2c", 0.25, 0.25, 0.7925]], "relaxed_in": "r²SCAN", "before_relaxation": {"source": "a calculated one from the Alexandria database", "space_group": "P4/nmm", "origin_choice": 2, "cell": {"a": 4.416, "c": 7.972}, "sites": [["Sr", "2c", 0.25, 0.25, 0.3451], ["Mg", "2a", 0.75, 0.25, 0], ["Pd", "2c", 0.25, 0.25, 0.7897]]}}, "values": {"formation_energy_eV_per_atom": -0.529, "energy_above_hull_meV_per_atom": 8, "cohesive_energy_eV_per_atom": 3.06, "band_gap_eV": 0.0, "states_at_fermi_level_per_eV_per_atom": 0.36, "unenhanced_sommerfeld_coefficient_mJ_per_K2_per_mol_of_atoms": 0.84, "density_g_per_cm3": 4.72, "volume_Å3_per_atom": 25.6, "magnetic_order": "none", "dimensions_of_bonding": 3, "is_polar": false, "nearest_neighbours_Å": {"Mg–Pd": 2.75, "Sr–Pd": 3.29}, "neighbours": {"Sr": "5 Pd (4 at 3.29 and 1 at 3.57 Å), 4 Mg at 3.51 Å and 4 Sr at 3.98 Å", "Mg": "4 Pd at 2.75 Å, 4 Mg at 3.11 Å and 4 Sr at 3.51 Å [distorted cuboctahedron]", "Pd": "4 Mg at 2.75 Å and 5 Sr (4 at 3.29 and 1 at 3.57 Å)"}, "lowest_mixture_of_other_formulas": [{"formula": "Sr2MgPd2", "space_group": "Immm", "share_of_atoms": 0.556, "formation_energy_eV_per_atom": -0.57, "structure_is_by_analogy": true}, {"formula": "SrMg2Pd", "space_group": "Cmcm", "share_of_atoms": 0.444, "formation_energy_eV_per_atom": -0.445, "structure_is_from": "the Materials Project"}], "energy_above_that_mixture_meV_per_atom": -15}, "notes_on_the_results": {"notes": ["The crystal lies 8 meV per atom above another structure of this formula, one built by analogy with a form of SrMgPt, in space group Pnma. That structure has a formation energy of −0.537 eV per atom and 24.9 Å³ per atom, and is listed with 12 atoms in its primitive cell. On its own mesh of k-points, that structure's gap is zero in r²SCAN.", "No lower state came from starting with parallel spins."]}, "run_times": {"relaxation_and_ground_state": ["The learned potential PET-MAD, first guess at the structure, which DFT may not use (6 atoms): 10 s on 4 vCPUs (AMD EPYC).", "r²SCAN single point, 5 runs (6 atoms): from 8 s (192 k-points, light settings) to 16 s (576 k-points) on 4 vCPUs (Intel Xeon), summing to 66 s.", "r²SCAN relaxation (6 atoms, 294 k-points, 5 steps): 19 s on 4 vCPUs (Intel Xeon).", "r²SCAN relaxation (6 atoms, 576 k-points, 5 steps): 15 s on 16 vCPUs (Intel Xeon).", "r²SCAN single point with band energies (6 atoms, 294 k-points, bands at 160 k-points): 17 s on 4 vCPUs (Intel Xeon).", "Together these used 11 vCPU-minutes."]}}